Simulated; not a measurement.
{"formula": "Mg6VH16", "space_group": "Fm-3m", "property": "Bader charges", "method": {"name": "r²SCAN, with Bader's analysis of the density", "program": "our DFT code", "known_error": "In our tests on over 100 crystals, our DFT code's and VASP's mean charges of an element differed by 0.01 e in the median, and by about 0.3 e at most, in perchlorates, where our DFT code's match a calculation with all the electrons."}, "notes": ["Sites are numbered by element in the order of the structure's list, and are given only where an element's atoms differ by 0.05 e or more.", "A Bader charge is not an oxidation state: in a salt it's usually smaller, and in an alloy it also counts how the atoms share the space.", "Our own script averages the atoms' charges, and gives any maximum of the density on a bond between two like atoms of a non-metal or metalloid to those atoms.", "Electrons between the atoms, as in an electride, count as an atom's unless the density has a maximum there.", "The remaining notes are on the crystal's structure and ground state.", "r²SCAN can give a metal moments that are too large, or that the real one lacks, and can choose the wrong order."], "structure": {"cell": {"a": 9.347}, "sites": [["Mg", "24d", 0, 0.25, 0.25], ["V", "4a", 0, 0, 0], ["H", "32f", 0.1099, 0.1099, 0.1099], ["H", "32f", 0.3565, 0.3565, 0.3565]], "relaxed_in": "r²SCAN", "starting_structure": "a calculated one from the Materials Project"}, "values": {"mean_charges_e": {"Mg": 1.7, "V": 1.39, "H": -0.73}, "charges_of_unlike_sites_e": {"H1": -0.65, "H2": -0.8}, "mean_basin_volumes_Å3": {"Mg": 5.5, "V": 9.7, "H": 10.1}}, "ground_state": {"method": "r²SCAN", "program": "our DFT code", "energy_above_hull_meV_per_atom": 88, "magnetic_order": "antiferromagnetic"}, "notes_on_the_results": {"notes": ["The remaining notes are on the crystal's structure and ground state.", "The ground state's Fermi level lies about 0.7 eV above a gap of about 0.4 eV, with 2 electrons between them for every 46 atoms, and about 1.9 eV below a gap of about 0.6 eV, with 6 holes between them for every 46 atoms."]}, "run_times": {"this_property": ["Our DFT code, r²SCAN single point with Bader charges (46 atoms, 490 k-points, spin-polarised): 43 s on 16 vCPUs (AMD EPYC)."]}}